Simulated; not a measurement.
{"formula": "CaFe3(CO3)4", "space_group": "R3", "property": "surface energy and band edges", "of": {"face": "(1 1 -2 3)", "terminations": ["O, with FeC (out of Fe2C) at 0.60 Å, 2 O (out of 3 O) at 0.93 Å, O at 1.37 Å, O at 1.74 Å, FeC (out of CaFeC2) at 1.93 Å, O at 2.33 Å, 2 O at 2.47 Å, half a plane of O at 2.57 Å and C at 2.76 Å beneath it as cut", "half a plane of O, with CaC (out of CaFeC2) at 0.74 Å, 2 O at 1.15 Å, O (out of 3 O) at 1.73 Å, Fe (out of Fe2C) at 2.11 Å, C at 2.21 Å, 2 O at 2.36 Å, 2 O at 2.49 Å and CaFeC2 at 3.05 Å beneath it as cut"]}, "method": {"name": "r²SCAN+U (U = 2.5 eV on Fe) on a slab", "program": "dft"}, "notes": ["The cut isn't flat, but goes round some atoms.", "The cut breaks 9.9 Fe–O (2.06 to 2.24 Å) and 6.6 Ca–O (2.41 to 2.97 Å) bonds per nm², for the two new faces together.", "The slab's two sides differ, so its energy and stress are their means, and any pair of numbers is in the order of the terminations.", "With a U, the d or f electrons at a face may have several states, and no other was sought.", "The slab is bare and stoichiometric. A learned potential (PET-OMat) chose its cut.", "The remaining notes are on the crystal's structure and ground state.", "In our tests on oxides, the gap in r²SCAN with a U missed measured ones by 0.5 eV on average, and was about as often too wide as too narrow.", "r²SCAN+U can choose the wrong magnetic order, or give one to a crystal that really has none.", "With a U, an order of the d orbitals can distort a crystal far more than it really does."], "caution": "Some of these results are doubtful; see the notes after them.", "structure": {"cell": {"a": 9.598, "c": 7.982}, "sites": [["Ca", "3a", 0, 0, 0], ["Fe", "9b", 0.0066, 0.5422, 0.0175], ["C", "3a", 0, 0, 0.519], ["C", "9b", 0.1264, 0.3337, 0.8533], ["O", "9b", 0.0151, 0.6, 0.5403], ["O", "9b", 0.1288, 0.4531, 0.4991], ["O", "9b", 0.1346, 0.1331, 0.5192], ["O", "9b", 0.1405, 0.4733, 0.8568]], "relaxed_in": "r²SCAN+U (U = 2.5 eV on Fe)", "starting_structure": "a calculated one from the Alexandria database", "slab": {"atoms": 320, "thickness_A": 18.6, "surface_cell": {"a": 12.29, "b": 14.9, "gamma": 95.2}}}, "values": {"mean_surface_energy_J_per_m2": null, "ionisation_energy_eV": null, "electron_affinity_eV": null}, "ground_state": {"method": "r²SCAN+U", "program": "dft", "energy_above_hull_meV_per_atom": 18, "magnetic_order": "antiferromagnetic"}, "notes_on_the_results": {"notes": ["Those differ slightly, which adds to the error of any difference between the runs, and can by itself fail a check.", "As cut, the slab has an electric field inside, from a polar cut or from charge that passes between its sides, and it wasn't relaxed. Another termination of this face needn't have one. Such a field tilts a slab's levels, and makes its energy depend on its thickness. Its electrons may also have filled other orbitals than the crystal's, which can itself give a field. So its figures are unreliable, and none is given as a value.", "The remaining notes are on the crystal's structure and ground state.", "The crystal's relaxation began in space group R32 with 20 atoms in the primitive cell, and didn't keep that symmetry."], "on_the_method": {"known_error": "None applies, since it gives no value."}}, "run_times": {"this_property": ["The learned potential PET-OMat, first guess at the structure, which DFT may not use (40 atoms): 14 s on 4 vCPUs (AMD EPYC).", "The learned potential PET-OMat, screening and relaxations of candidate slabs, 7 runs: from 12 s (at most 96 atoms) to 13 min (at most 200 atoms, 8 faces) on 16 vCPUs, summing to 42 min.", "r²SCAN+U single point, 7 runs (spin-polarised): from 32 s (40 atoms, 45 k-points) to 8.7 min (120 atoms, 12 k-points, cell with vacuum) on 16 vCPUs, summing to 24 min.", "r²SCAN+U single point, 3 runs (320 atoms, 4 k-points, spin-polarised, cell with vacuum): 15 to 22 min each on 32 vCPUs, summing to 56 min.", "r²SCAN+U single point, with its SCF unconverged (120 atoms, 12 k-points, spin-polarised, cell with vacuum): 53 min on 16 vCPUs (AMD EPYC).", "r²SCAN+U single point, with its SCF unconverged, 8 runs (spin-polarised, cell with vacuum): from 60 min (240 atoms, 4 k-points) to 6.0 h (320 atoms, 4 k-points) on 32 vCPUs, summing to 19 h.", "r²SCAN+U single point (120 atoms, 12 k-points, spin-polarised, cell with vacuum): 75 min on 32 vCPUs (Intel Xeon).", "r²SCAN+U single point, out of memory, 4 runs (spin-polarised, cell with vacuum): from 21 s (120 atoms, 54 k-points) to 61 s (320 atoms, 4 k-points) on 32 vCPUs, summing to 2.6 min.", "r²SCAN+U single point with band energies, 2 runs (40 atoms, bands at 1 k-point, spin-polarised): 24 s (24 k-points) and 27 s (12 k-points) on 16 vCPUs (Intel Xeon).", "HSE06 single point with band energies (40 atoms, 12 k-points, bands at 5 k-points, spin-polarised): 2.5 min on 16 vCPUs (AMD EPYC).", "Together these used 707 vCPU-hours.", "These runs were for 10 cuts of its faces together."]}}